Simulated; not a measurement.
{"formula": "ScAlO3", "space_group": "Pnma", "property": "relaxed structure and ground state", "method": {"name": "vdW-DF2", "program": "VASP 6.6.1", "in_general": "The crystal is relaxed with density functional theory in VASP, a plane-wave PAW code, using vdW-DF2, a nonlocal van der Waals functional, with spin. DFT starts from a learned potential's guess (PET-MAD or PET-OMat) where that lies near the starting structure, and from the starting structure too where the guess goes far. A few collinear magnetic orders are tried wherever a moment survives, and the relaxation keeps the starting symmetry unless such an order lowers it. All this is at 0 K, for perfectly ordered crystals, without zero-point energy, spin–orbit coupling or a Hubbard U. VASP gives the energies, forces and stresses, and our own optimiser moves the atoms and the cell, with the stress corrected for the finite cutoff."}, "structure": {"cell": {"a": 5.313, "b": 7.398, "c": 5.03}, "sites": [["Sc", "4c", 0.066, 0.25, 0.4791], ["Al", "4a", 0, 0, 0], ["O", "4c", 0.4528, 0.25, 0.6231], ["O", "8d", 0.1954, 0.5629, 0.6927]], "relaxed_in": "vdW-DF2", "starting_structure": "a measured one from the Crystallography Open Database", "before_relaxation": {"space_group": "Pnma", "cell": {"a": 5.231, "b": 7.2, "c": 4.936}, "sites": [["Sc", "4c", 0.0701, 0.25, 0.4794], ["Al", "4a", 0, 0, 0], ["O", "4c", 0.455, 0.25, 0.6201], ["O", "8d", 0.1941, 0.5611, 0.6909]]}}, "values": {"volume_Å3_per_atom": 9.89, "density_g_per_cm3": 4.03, "formation_energy_eV_per_atom": -3.586, "band_gap_eV": 4.49, "least_direct_gap_eV": 4.56, "magnetic_order": "none"}, "measured": ["Measured at 293 K: a = 5.231 Å, b = 7.200 Å and c = 4.936 Å (Yamanaka et al., Journal of Mineralogical and Petrological Sciences 95, 182, 2000; COD 1544886). The relaxed volume is 6.3% larger. In the measured cell, the relaxed fractional coordinates put every atom within 0.03 Å of its measured place."], "notes_on_the_results": {"notes": ["Relaxed ScAlO₃: space group Pnma, 20 atoms in the primitive cell, 9.89 Å³ per atom, 4.03 g/cm³", "Neighbours: Sc has 8 O at 2.09 to 2.64 Å [1 more O at 3.09 Å]. Al has 6 O (2 at 1.92, 2 at 1.94 and 2 at 1.97 Å) [AlO₆ octahedron]. O1 has 2 Al at 1.97 Å and 2 Sc at 2.09 and 2.18 Å. O2 has 2 Al at 1.92 and 1.94 Å (143° apart) and 3 Sc (1 at 2.14, 1 at 2.37 and 1 at 2.64 Å). The shortest Sc–Al distance is 2.96 Å, Sc–Sc 3.52 Å and Al–Al 3.66 Å.", "Formation energy: −3.586 eV per atom, from hcp Sc (space group P6_3/mmc), fcc Al (space group Fm-3m) and O₂ molecules.", "Magnetism: no moments survive from a start with parallel spins.", "Band gap (vdW-DF2): 4.49 eV, indirect, from Γ to a point near k = (0, 0, 0.44). The least direct gap is 4.56 eV, at Γ. Here k is in the reciprocal axes of the conventional cell."]}, "run_times": {"this_calculation": ["VASP, vdW-DF2 single point, 2 runs (20 atoms): 42 s (24 k-points, spin-polarised, light settings) and 81 s (96 k-points) on 32 vCPUs (Intel Xeon).", "The learned potential PET-OMat, finite-difference Hessian to precondition DFT's relaxation (20 atoms): 11 s on 4 vCPUs (Intel Xeon).", "VASP, vdW-DF2 relaxation (20 atoms, 24 k-points, 4 steps): 2.5 min on 32 vCPUs (Intel Xeon).", "VASP, vdW-DF2 single point with band energies (20 atoms, 75 k-points, bands at 114 k-points): 2.5 min on 32 vCPUs (Intel Xeon).", "Together these used 3.7 vCPU-hours."]}}